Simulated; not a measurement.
{"formula": "YFeAl2", "space_group": "Cmcm", "property": "orbital make-up of the electronic states", "method": {"name": "r²SCAN, with Löwdin's projections of the states", "program": "our DFT code", "known_error": "In our tests on 61 crystals, our DFT code and VASP agreed within 0.05 eV on a centre and 1 point on a share nine times in ten, but another choice of orbitals often changes a share by 10 to 60% of itself, and typically moves a centre by 0.1 eV, or by 0.3 for an early metal's d and 0.7 for a metal's p."}, "notes": ["Our DFT code projects the states on free atoms' orbitals, made orthogonal by Löwdin's method, and our own script averages over energy, so counts and shares are approximate.", "A shell's centre is the mean energy of the middle 80% of its filled states, over all its element's atoms, and its marks are the means around their 10% and 90% points. Its count includes its share of the bonds, so a formally empty shell has one too.", "Energies are from the Fermi level, and states are counted down to −12 eV, or −17 for Y 4d and Al 3p. A shell may have gaps between its marks, so its centre is a mean and needn't be a level. Weight in a distant band can pull a mark far out, and the centre too.", "Densities of states are of both spins, and are converged to about 5%, except beside narrow peaks and in dips. Those at the Fermi level are averaged over about 0.1 eV, so beside a steep edge they take in its tail.", "The rest of the states lies in shells that aren't named, such as most elements' outer s, or in no orbital, as between the atoms. Most metals' empty p shells aren't projected on, so their neighbours' counts and shares take in part of that weight.", "The d shell of Y is wide enough to take in part of the neighbours' states, so its weight in the filled states and at the Fermi level can be too high.", "The remaining notes are on the crystal's structure and ground state.", "r²SCAN puts the magnetic metals Cr, Fe and Co too low in energy beside many of their compounds, so one that has been made can seem unstable, most of all where that element is among its competing phases.", "r²SCAN can give a metal moments that are too large, or that the real one lacks, and can choose the wrong order."], "values": {"filled_shells": {"Y 4d": {"electrons_per_atom": 2.2, "centre_eV": -2.13, "lower_mark_eV": -5.6, "upper_mark_eV": -0.4}, "Fe 3d": {"electrons_per_atom": 6.8, "centre_eV": -2.46, "lower_mark_eV": -3.8, "upper_mark_eV": -0.7}, "Al 3p": {"electrons_per_atom": 2.3, "centre_eV": -2.71, "lower_mark_eV": -6.1, "upper_mark_eV": -0.6}}, "states_at_the_fermi_level_per_eV_per_atom": 0.55, "mean_states_per_eV_per_atom_in_ranges_from_the_fermi_level": {"−1.5 to 0 eV": 0.78, "−0.3 to 0 eV": 0.55, "0 to 0.3 eV": 0.56, "0 to 1.5 eV": 0.64}, "shares_at_the_fermi_level_percent": {"Fe 3d": 44, "Al 3p": 25, "Y 4d": 23, "the rest": 9}, "states_at_the_fermi_level_per_eV_per_atom_of_its_element": {"Y 4d": 0.5, "Fe 3d": 0.97, "Al 3p": 0.27}}, "structure": {"cell": {"a": 4.086, "b": 10.35, "c": 6.977}, "sites": [["Y", "4c", 0, 0.0673, 0.25], ["Fe", "4c", 0, 0.7885, 0.25], ["Al", "8f", 0, 0.3498, 0.0559]], "relaxed_in": "r²SCAN", "starting_structure": "a calculated one from the Alexandria database"}, "ground_state": {"method": "r²SCAN", "program": "our DFT code", "energy_above_hull_meV_per_atom": 105, "magnetic_order": "ferromagnetic"}, "notes_on_the_results": {"notes": ["Within 1.5 eV of the Fermi level the density of states, per eV and atom and averaged over about 0.1 eV, is highest (1.03) at −1.05 eV. Within 1.5 eV of the Fermi level it is lowest (0.53) at +1.45 eV."]}, "run_times": {"this_property": ["Our DFT code, r²SCAN single point with density of states (8 atoms, 405 k-points, 2,890-point k-mesh for the density of states, spin-polarised): 33 s on 16 vCPUs (AMD EPYC)."]}}